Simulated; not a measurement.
{"formula": "Ca3Sc2Ge3O12", "space_group": "Ia-3d", "property": "refractive index and optical absorption", "method": {"name": "r²SCAN by independent particles, moved to HSE06's gap, without excitons, local fields, phonons or spin–orbit coupling", "program": "dft", "known_error": "In our tests on 54 crystals with direct gaps over 1.2 eV, it missed the refractive index measured below the gap by 3% on average, while Abbe numbers were about a quarter too high, and absorption near the edge was often only half the measured."}, "notes": ["The remaining notes are on the crystal's structure and ground state.", "The gap in r²SCAN is typically 20 to 30% too narrow, by our tests."], "structure": {"cell": {"a": 12.511}, "sites": [["Ca", "24c", 0.125, 0, 0.25], ["Sc", "16a", 0, 0, 0], ["Ge", "24d", 0.375, 0, 0.25], ["O", "96h", 0.0349, 0.0528, 0.6552]], "relaxed_in": "r²SCAN", "starting_structure": "a measured one from the Crystallography Open Database"}, "values": {"refractive_index_at_long_wavelengths": 1.82, "electronic_permittivity": 3.32, "refractive_index_at_589_nm": 1.85, "abbe_number": 49, "onset_of_direct_absorption_at_1_per_μm_eV": 5.69, "onset_above_band_gap_eV": 0.19, "onset_of_direct_absorption_at_10_per_μm_eV": 6.95, "direct_absorption_at_589_nm_per_μm": 0, "efficiency_of_an_ideal_solar_cell_0.5_μm_thick_by_direct_absorption_percent": 0.0}, "ground_state": {"method": "r²SCAN", "program": "dft", "energy_above_hull_meV_per_atom": 0, "magnetic_order": "none"}, "notes_on_the_results": {"notes": ["Every transition is moved up by 1.21 eV, which makes the least direct gap 5.54 eV, as in HSE06. The band gap in HSE06 is 5.50 eV, and without phonons nothing is absorbed between the two.", "The transition across r²SCAN's least direct gap, at Γ, is forbidden or nearly so: its Kane energy 2|p|²/m is under 0.01 eV. The first transition at that point whose mean Kane energy is 1 eV or more lies 0.14 eV higher.", "Up to 13 eV, the mean ε₂, smoothed by 0.1 eV, has peaks of 4.4 at 8.2 eV, 4.1 at 9.8 eV and 4.5 at 11.1 eV.", "The onsets share the error of HSE06's gap. In our tests on crystals other than halides to which it gave 4 to 6 eV, HSE06 missed 14 measured band gaps by 0.4 eV on average, nearly always too narrow, and 28 edges of absorption by as much, either way."]}, "run_times": {"this_property": ["HSE06 single point (80 atoms, 2×2×2 k-mesh): 36 s on 32 vCPUs (AMD EPYC).", "r²SCAN single point with independent-particle optics (80 atoms, 3×3×3 k-mesh, 650 bands, k·p interpolation between the k-points): 97 s on 16 vCPUs (AMD EPYC).", "r²SCAN single point with independent-particle optics (80 atoms, 3×3×3 k-mesh, 1 k-point for the optics, 230 empty bands): 46 s on 16 vCPUs (AMD EPYC).", "Together these used 57 vCPU-minutes."]}}